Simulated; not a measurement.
{"formula": "CaMoO4", "space_group": "I4_1/a", "property": "relaxed structure and ground state", "method": {"name": "r²SCAN+D3", "program": "dft", "in_general": "The crystal is relaxed with density functional theory in a plane-wave PAW code, using r²SCAN+D3, with spin. That is r²SCAN, a meta-GGA functional, with the D3(BJ) correction for dispersion forces. DFT starts from a learned potential's guess (PET-MAD or PET-OMat) where that lies near the starting structure, and from the starting structure too where the guess goes far. A few collinear magnetic orders are tried wherever a moment survives, and the relaxation keeps the starting symmetry unless such an order lowers it. All this is at 0 K, for perfectly ordered crystals, without zero-point energy, spin–orbit coupling or a Hubbard U. D3 adds an attraction between pairs of atoms, whose strength goes by their elements and their numbers of neighbours. It is used with Becke–Johnson damping and without its three-body term. D4 has one, but its pair terms differ too, since they depend on charges and have other fitted numbers. In the binding between layers, chains or molecules, that difference outweighed the triples in about half of 38 crystals that we compared. For some elements the pairs' strength can change abruptly with the number of neighbours, which put steps of up to 75 meV per atom in the energies of their measured crystals as we scaled the cells. Such steps turned up with Cr, Mn, Fe, Co, Ni, Ge, Mo, Tc, Ru, Pd, In, Sn, W, Re, Tl and Pb, though seldom with some of them."}, "notes": ["The dispersion term of r²SCAN+D3 can change abruptly with an atom's number of neighbours. As we scaled measured crystals' cells, this put steps of up to 13 meV per atom in the energies of some with Mo. We didn't check this crystal or its elements' references for such a step. One could make its cell and energy wrong."], "structure": {"origin_choice": 2, "cell": {"a": 5.204, "c": 11.318}, "sites": [["Ca", "4a", 0, 0.25, 0.125], ["Mo", "4b", 0, 0.25, 0.625], ["O", "16f", 0.1524, 0.0073, 0.7101]], "relaxed_in": "r²SCAN+D3", "starting_structure": "a measured one from the Crystallography Open Database", "before_relaxation": {"space_group": "I4_1/a", "origin_choice": 2, "cell": {"a": 5.224, "c": 11.428}, "sites": [["Ca", "4a", 0, 0.25, 0.125], ["Mo", "4b", 0, 0.25, 0.625], ["O", "16f", 0.1481, 0.0066, 0.7094]]}}, "values": {"volume_Å3_per_atom": 12.77, "density_g_per_cm3": 4.33, "formation_energy_eV_per_atom": -2.775, "band_gap_eV": 3.79, "least_direct_gap_eV": 3.79, "magnetic_order": "none"}, "measured": ["Measured at 298 K: a = 5.224 Å and c = 11.428 Å (Murai et al., Journal of Mineralogical and Petrological Sciences, 2023; COD 1570754). The relaxed volume is 1.7% smaller. In the measured cell, the relaxed fractional coordinates put every atom within 0.03 Å of its measured place."], "notes_on_the_results": {"notes": ["Relaxed CaMoO₄: space group I4_1/a, 12 atoms in the primitive cell, 12.77 Å³ per atom, 4.33 g/cm³", "Neighbours: Ca has 8 O (4 at 2.43 and 4 at 2.45 Å) [CaO₈ triangular dodecahedron]. Mo has 4 O at 1.78 Å [MoO₄ tetrahedron, angles 107 to 114°]. O has 1 Mo at 1.78 Å and 2 Ca at 2.43 and 2.45 Å. The shortest Ca–Mo distance is 3.68 Å, Ca–Ca 3.84 Å and Mo–Mo 3.84 Å.", "Formation energy: −2.775 eV per atom, from fcc Ca (space group Fm-3m), bcc Mo (space group Im-3m) and O₂ molecules.", "Magnetism: no moments survive from a start with parallel spins.", "Band gap (r²SCAN+D3): 3.79 eV, direct, at Γ."]}, "run_times": {"this_calculation": ["r²SCAN+D3 single point, 2 runs (12 atoms): 7 s (245 k-points) and 14 s (75 k-points, spin-polarised) on 4 vCPUs (Intel Xeon).", "r²SCAN+D3 relaxation (12 atoms, 75 k-points, 4 steps): 13 s on 4 vCPUs (Intel Xeon).", "r²SCAN+D3 single point with band energies, 2 runs (12 atoms, 75 k-points): 4 s (bands at 3 k-points) and 28 s (bands at 80 k-points) on 4 vCPUs (Intel Xeon).", "s-dftd3, D3 dispersion energies at several volumes (12 atoms): 1 s on 4 vCPUs (AMD EPYC).", "Together these used 4.5 vCPU-minutes."]}}